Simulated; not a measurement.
{"pair": "Ca–Kr", "atomic_numbers": [20, 36], "series": ["Short-range repulsion between Ca and another atom", "Short-range repulsion between Kr and another atom"], "about": "The energy of two neutral atoms as they're pushed together, over that of the separate atoms in the same method. It sets how an ion scatters and slows in plasma etching, sputtering and implantation. Each value is that of the lowest electronic state found with the nuclei at rest. A real collision can be too fast to stay in that state, and can eject electrons, and in a solid the neighbours change the last few eV.", "method": "All-electron calculations in PySCF, spin-unrestricted, with scalar relativity (spin-free X2C), Gaussian nuclei, density fitting and no spin–orbit coupling. The basis is Dyall's uncontracted all-electron triple-zeta one, to which we added even-tempered diffuse functions, and d and f functions in its gaps. It has no counterpoise correction. Of the functionals, r²SCAN is the main one, and only ωB97M-V has a term for dispersion.", "search": "At each distance r²SCAN searched the spins and the numbers of filled σ, π, δ and φ orbitals, in the like double-zeta basis, with real orbitals and the symmetry C2v. It moved one electron at a time, tried the neighbouring distances' configurations and orbitals, and tried opposite spins on the two atoms. The other methods ranked up to twelve of its configurations within 2 eV of its lowest, in that basis. Its own lowest few and each of theirs were then run in the triple-zeta basis, where each method gives its lowest. They all start from r²SCAN's orbitals, so they can miss a state that it puts higher or lacks, as where Hartree–Fock would part the two spins further, or slide into another of the same symmetry. No solution's stability was tested, so one may be a saddle point, and too high. For each free atom, up to eight within 2 eV were run in every method. A d-block atom was also run from every high-spin filling of its s and d orbitals, and of their hybrids. Under about 100 eV, Hartree–Fock then made a like search of its own for the pair, and gives the lower of its two results. MP2 and CCSD(T) weren't run on that search's states.", "correlated_methods": "CCSD(T) is unrestricted MP2 in the triple-zeta basis, plus the difference between CCSD(T) and MP2 in the double-zeta one, without its highest empty orbitals. For the pair it's the lowest over the configurations that are lowest in r²SCAN, ωB97M-V or MP2. A run with an amplitude over 0.6 has broken down, and isn't counted, for the pair or for an atom. CCSD(T) also needs the same Hartree–Fock determinant in both bases. So under 100 eV it isn't given where a jump in the difference between their MP2 correlation energies suggests otherwise, as at about 0.2% of points. MP2 and CCSD(T) correlate the outer 28 of the 56 electrons, and are given only at distances where a gap still lies between those and the rest. In MP2 tests of four heavy pairs that freeze shallow shells, that raised the repulsion by up to 4% at 20 to 110 eV, and by up to 16% at a few eV.", "formulas": "ZBL, Kr–C and Molière aren't calculations of this pair. They're the general screened Coulomb formulas that simulators of sputtering and implantation use, with the last two on Firsov's screening length, as in SDTrimSP's manual (Mutzke et al., report IPP 2019-02).", "numerical_checks": "A sample of 89 pairs was searched again, about twice as widely. Atoms with open d shells are the hardest to search, and there is one such atom in 39 of those pairs, and two in 14. Of the sample's 1845 distances, the second search was over 0.05 eV lower at 5 (at worst by 0.08 eV, for Mg–La at 2.2 Å, or 4% of its energy of 2.11 eV), and the first at 4 (at worst by 0.12 eV, for Br–Zr at 2 Å, or 7.1% of its energy of -1.67 eV). At 24 test geometries of 12 pairs, a much finer grid, exact integrals on the same density, and dropping fewer nearly dependent functions each moved r²SCAN's repulsion by at most 0.004 eV, and at most 0.7%.", "lab_check": "This sort of pair hasn't been checked against measurements, which we have only for pairs of noble gases. Pairs of noble gases missed our check against 26 curves of 14 pairs, which were fitted to the scattering of fast beams between 1954 and 1974, and mostly come from one review (Leonas, Sov. Phys. Usp. 15, 266 (1973)). At the middles of those curves, from 0.4 to 78 eV, r²SCAN's closest approach is off by a mean 5.4% (the mark was 5%, the signed mean is +3.7% and the worst 13%), CCSD(T)'s by 5.4% and the ZBL formula's by 9.7%. In its changes between pairs, of a mean 0.61 Å, r²SCAN is off by 21% (the mark was a third), with the right sign in 219 of the 222 over 0.1 Å.", "doubts": ["Some of these results are doubtful; see the notes after them."], "free_atoms_in_r²SCAN": {"Ca": {"spin": 0, "highest_filled_level_eV": -3.83}, "Kr": {"spin": 0, "highest_filled_level_eV": -9.65}}, "energies_eV": [{"distance_Å": 0.25, "r²SCAN": 7860.7, "LDA": 7842.6, "PBE0": 7857.6, "ωB97M-V": 7862.5, "Hartree–Fock": 7871.8, "ZBL": 7849.4, "Kr–C": 7860.3, "Molière": 7809.9}, {"distance_Å": 0.3, "r²SCAN": 5137.7, "LDA": 5122.1, "PBE0": 5135.1, "ωB97M-V": 5139.3, "Hartree–Fock": 5147.4, "ZBL": 5117.1, "Kr–C": 5172.7, "Molière": 5303.1}, {"distance_Å": 0.35, "r²SCAN": 3563.2, "LDA": 3549.3, "PBE0": 3561.2, "ωB97M-V": 3564.9, "Hartree–Fock": 3573.1, "ZBL": 3479.9, "Kr–C": 3543.4, "Molière": 3769.5}, {"distance_Å": 0.4, "r²SCAN": 2550.6, "LDA": 2538.4, "PBE0": 2549.7, "ωB97M-V": 2552.7, "Hartree–Fock": 2562.6, "MP2": 2556.6, "CCSD(T)": 2558.0, "ZBL": 2446.0, "Kr–C": 2502.5, "Molière": 2768.0}, {"distance_Å": 0.45, "r²SCAN": 1801.2, "LDA": 1791.9, "PBE0": 1800.2, "ωB97M-V": 1802.8, "Hartree–Fock": 1809.1, "MP2": 1804.4, "CCSD(T)": 1805.4, "ZBL": 1765.7, "Kr–C": 1810.9, "Molière": 2081.1}, {"distance_Å": 0.5, "r²SCAN": 1305.3, "LDA": 1297.6, "PBE0": 1304.8, "ωB97M-V": 1307.0, "Hartree–Fock": 1312.3, "MP2": 1307.6, "CCSD(T)": 1308.6, "ZBL": 1302.7, "Kr–C": 1337.1, "Molière": 1592.4}, {"distance_Å": 0.6, "r²SCAN": 747.6, "LDA": 741.9, "PBE0": 747.8, "ωB97M-V": 749.5, "Hartree–Fock": 754.6, "MP2": 749.4, "CCSD(T)": 750.6, "ZBL": 746.6, "Kr–C": 765.5, "Molière": 967.5}, {"distance_Å": 0.7, "r²SCAN": 468.7, "LDA": 463.9, "PBE0": 469.1, "ωB97M-V": 470.6, "Hartree–Fock": 476.3, "MP2": 470.3, "CCSD(T)": 471.7, "ZBL": 450.8, "Kr–C": 461.2, "Molière": 608.1}, {"distance_Å": 0.8, "r²SCAN": 308.6, "LDA": 304.2, "PBE0": 308.9, "ωB97M-V": 310.4, "Hartree–Fock": 316.7, "MP2": 309.9, "CCSD(T)": 311.4, "ZBL": 282.9, "Kr–C": 288.8, "Molière": 391.0}, {"distance_Å": 0.9, "r²SCAN": 206.5, "LDA": 202.4, "PBE0": 206.7, "ωB97M-V": 208.0, "Hartree–Fock": 213.9, "MP2": 207.5, "CCSD(T)": 208.9, "ZBL": 182.9, "Kr–C": 186.3, "Molière": 255.7}, {"distance_Å": 1.0, "r²SCAN": 138.5, "LDA": 135.7, "PBE0": 139.0, "ωB97M-V": 140.4, "Hartree–Fock": 144.6, "MP2": 140.1, "CCSD(T)": 141.1, "ZBL": 121.2, "Kr–C": 123.0, "Molière": 169.3}, {"distance_Å": 1.1, "r²SCAN": 95.32, "LDA": 92.47, "PBE0": 95.79, "ωB97M-V": 96.91, "Hartree–Fock": 100.9, "MP2": 96.9, "CCSD(T)": 97.58, "ZBL": 81.95, "Kr–C": 82.63, "Molière": 113.3}, {"distance_Å": 1.2, "r²SCAN": 67.77, "LDA": 65.39, "PBE0": 68.13, "ωB97M-V": 69.19, "Hartree–Fock": 72.97, "MP2": 69.46, "CCSD(T)": 69.83, "ZBL": 56.43, "Kr–C": 56.28, "Molière": 76.43}, {"distance_Å": 1.3, "r²SCAN": 48.48, "LDA": 46.03, "PBE0": 48.55, "ωB97M-V": 49.28, "Hartree–Fock": 53.18, "MP2": 49.29, "CCSD(T)": 49.84, "ZBL": 39.49, "Kr–C": 38.75, "Molière": 51.92}, {"distance_Å": 1.4, "r²SCAN": 34.55, "LDA": 32.46, "PBE0": 34.63, "ωB97M-V": 35.26, "Hartree–Fock": 38.67, "MP2": 35.27, "CCSD(T)": 35.81, "ZBL": 28.05, "Kr–C": 26.91, "Molière": 35.49}, {"distance_Å": 1.5, "r²SCAN": 24.74, "LDA": 22.96, "PBE0": 24.83, "ωB97M-V": 25.37, "Hartree–Fock": 28.29, "MP2": 25.39, "CCSD(T)": 25.88, "ZBL": 20.19, "Kr–C": 18.83, "Molière": 24.38}, {"distance_Å": 1.6, "r²SCAN": 17.73, "LDA": 16.2, "PBE0": 17.82, "ωB97M-V": 18.27, "Hartree–Fock": 20.72, "MP2": 18.31, "CCSD(T)": 18.72, "ZBL": 14.73, "Kr–C": 13.24, "Molière": 16.82}, {"distance_Å": 1.8, "r²SCAN": 9.031, "LDA": 7.943, "PBE0": 9.136, "ωB97M-V": 9.428, "Hartree–Fock": 11.08, "MP2": 9.472, "CCSD(T)": 9.73, "ZBL": 8.099, "Kr–C": 6.647, "Molière": 8.1}, {"distance_Å": 2.0, "r²SCAN": 4.568, "LDA": 3.809, "PBE0": 4.678, "ωB97M-V": 4.857, "Hartree–Fock": 5.94, "MP2": 4.882, "CCSD(T)": 5.03, "ZBL": 4.631, "Kr–C": 3.384, "Molière": 3.949}, {"distance_Å": 2.2, "r²SCAN": 2.333, "LDA": 1.812, "PBE0": 2.441, "ωB97M-V": 2.549, "Hartree–Fock": 3.269, "MP2": 2.557, "CCSD(T)": 2.636, "ZBL": 2.734, "Kr–C": 1.741, "Molière": 1.945}, {"distance_Å": 2.4, "r²SCAN": 1.239, "LDA": 0.878, "PBE0": 1.338, "ωB97M-V": 1.401, "Hartree–Fock": 1.899, "MP2": 1.4, "CCSD(T)": 1.44, "ZBL": 1.655, "Kr–C": 0.904, "Molière": 0.966}, {"distance_Å": 2.6, "r²SCAN": 0.706, "LDA": 0.445, "PBE0": 0.788, "ωB97M-V": 0.825, "Hartree–Fock": 1.191, "MP2": 0.82, "CCSD(T)": 0.841, "ZBL": 1.023, "Kr–C": 0.473, "Molière": 0.483}, {"distance_Å": 2.8, "r²SCAN": 0.438, "LDA": 0.234, "PBE0": 0.498, "ωB97M-V": 0.519, "Hartree–Fock": 0.808, "MP2": 0.516, "CCSD(T)": 0.53, "ZBL": 0.642, "Kr–C": 0.249, "Molière": 0.243}, {"distance_Å": 3.0, "r²SCAN": 0.293, "LDA": 0.119, "PBE0": 0.33, "ωB97M-V": 0.339, "Hartree–Fock": 0.582, "MP2": 0.341, "CCSD(T)": 0.354, "ZBL": 0.408, "Kr–C": 0.132, "Molière": 0.123}, {"distance_Å": 3.25, "r²SCAN": 0.188, "LDA": 0.035, "PBE0": 0.2, "ωB97M-V": 0.197, "Hartree–Fock": 0.401, "MP2": 0.205, "CCSD(T)": 0.22, "ZBL": 0.234, "Kr–C": 0.06, "Molière": 0.053}, {"distance_Å": 3.5, "r²SCAN": 0.122, "LDA": -0.012, "PBE0": 0.116, "ωB97M-V": 0.106, "Hartree–Fock": 0.278, "MP2": 0.116, "CCSD(T)": 0.134, "ZBL": 0.136, "Kr–C": 0.027, "Molière": 0.023}, {"distance_Å": 3.75, "r²SCAN": 0.075, "LDA": -0.037, "PBE0": 0.062, "ωB97M-V": 0.048, "Hartree–Fock": 0.19, "MP2": 0.059, "CCSD(T)": 0.076, "ZBL": 0.08, "Kr–C": 0.013, "Molière": 0.01}, {"distance_Å": 4.0, "r²SCAN": 0.043, "LDA": -0.047, "PBE0": 0.029, "ωB97M-V": 0.014, "Hartree–Fock": 0.127, "MP2": 0.022, "CCSD(T)": 0.038, "ZBL": 0.047, "Kr–C": 0.006, "Molière": 0.004}], "closest_approach": {"about": "The turning point of a head-on collision with that energy in the centre-of-mass frame, by interpolating each method's energies.", "values": [{"energy_eV": 1, "distance_Å": {"r²SCAN": 2.473, "LDA": 2.363, "PBE0": 2.506, "ωB97M-V": 2.524, "Hartree–Fock": 2.686, "MP2": 2.523, "CCSD(T)": 2.532, "ZBL": 2.61, "Kr–C": 2.369, "Molière": 2.39}, "formulas'_errors_in_%_of_r²SCAN's_distance": {"ZBL": 5.5, "Kr–C": -4.2, "Molière": -3.4}, "of_the_methods_but_Hartree–Fock": {"spread_in_%_of_r²SCAN's_distance": 6.9, "against_ZBL": "all stop the atoms closer together"}}, {"energy_eV": 3, "distance_Å": {"r²SCAN": 2.124, "LDA": 2.064, "PBE0": 2.135, "ωB97M-V": 2.148, "Hartree–Fock": 2.23, "MP2": 2.149, "CCSD(T)": 2.159, "ZBL": 2.164, "Kr–C": 2.036, "Molière": 2.077}, "formulas'_errors_in_%_of_r²SCAN's_distance": {"ZBL": 1.9, "Kr–C": -4.1, "Molière": -2.2}, "of_the_methods_but_Hartree–Fock": {"spread_in_%_of_r²SCAN's_distance": 4.5, "against_ZBL": "all stop the atoms closer together"}}, {"energy_eV": 10, "distance_Å": {"r²SCAN": 1.77, "LDA": 1.736, "PBE0": 1.773, "ωB97M-V": 1.782, "Hartree–Fock": 1.833, "MP2": 1.784, "CCSD(T)": 1.792, "ZBL": 1.728, "Kr–C": 1.681, "Molière": 1.742}, "formulas'_errors_in_%_of_r²SCAN's_distance": {"ZBL": -2.4, "Kr–C": -5.0, "Molière": -1.6}, "of_the_methods_but_Hartree–Fock": {"spread_in_%_of_r²SCAN's_distance": 3.2, "against_ZBL": "all stop the atoms farther apart"}}, {"energy_eV": 30, "distance_Å": {"r²SCAN": 1.442, "LDA": 1.423, "PBE0": 1.443, "ωB97M-V": 1.449, "Hartree–Fock": 1.481, "MP2": 1.449, "CCSD(T)": 1.454, "ZBL": 1.38, "Kr–C": 1.37, "Molière": 1.445}, "formulas'_errors_in_%_of_r²SCAN's_distance": {"ZBL": -4.3, "Kr–C": -5.0, "Molière": 0.2}, "of_the_methods_but_Hartree–Fock": {"spread_in_%_of_r²SCAN's_distance": 2.2, "against_ZBL": "all stop the atoms farther apart"}}, {"energy_eV": 100, "distance_Å": {"r²SCAN": 1.087, "LDA": 1.079, "PBE0": 1.088, "ωB97M-V": 1.091, "Hartree–Fock": 1.103, "MP2": 1.091, "CCSD(T)": 1.093, "ZBL": 1.049, "Kr–C": 1.052, "Molière": 1.131}, "formulas'_errors_in_%_of_r²SCAN's_distance": {"ZBL": -3.5, "Kr–C": -3.2, "Molière": 4.1}, "of_the_methods_but_Hartree–Fock": {"spread_in_%_of_r²SCAN's_distance": 1.3, "against_ZBL": "all stop the atoms farther apart"}}, {"energy_eV": 300, "distance_Å": {"r²SCAN": 0.807, "LDA": 0.803, "PBE0": 0.807, "ωB97M-V": 0.808, "Hartree–Fock": 0.814, "MP2": 0.808, "CCSD(T)": 0.809, "ZBL": 0.787, "Kr–C": 0.792, "Molière": 0.862}, "formulas'_errors_in_%_of_r²SCAN's_distance": {"ZBL": -2.5, "Kr–C": -1.9, "Molière": 6.8}, "of_the_methods_but_Hartree–Fock": {"spread_in_%_of_r²SCAN's_distance": 0.7, "against_ZBL": "all stop the atoms farther apart"}}, {"energy_eV": 1000, "distance_Å": {"r²SCAN": 0.545, "LDA": 0.544, "PBE0": 0.545, "ωB97M-V": 0.546, "Hartree–Fock": 0.547, "MP2": 0.546, "CCSD(T)": 0.546, "ZBL": 0.546, "Kr–C": 0.551, "Molière": 0.593}, "formulas'_errors_in_%_of_r²SCAN's_distance": {"ZBL": 0.1, "Kr–C": 1.0, "Molière": 8.7}, "of_the_methods_but_Hartree–Fock": {"spread_in_%_of_r²SCAN's_distance": 0.3, "against_ZBL": "all stop the atoms closer together"}}, {"energy_eV": 3000, "distance_Å": {"r²SCAN": 0.3756, "LDA": 0.3749, "PBE0": 0.3755, "ωB97M-V": 0.3757, "Hartree–Fock": 0.3762, "ZBL": 0.3705, "Kr–C": 0.3734, "Molière": 0.3865}, "formulas'_errors_in_%_of_r²SCAN's_distance": {"ZBL": -1.3, "Kr–C": -0.6, "Molière": 2.9}, "of_the_methods_but_Hartree–Fock": {"spread_in_%_of_r²SCAN's_distance": 0.2, "against_ZBL": "all stop the atoms farther apart"}}]}, "momentum_transfer_cross_section": {"about": "The classical scattering integral of 1 − cos θ over the impact area, at that energy in the centre-of-mass frame, by our own quadrature. A calculated curve counts only where it's positive, so the pair's attraction is left out. The nuclear stopping is the energy that the moving atom loses to one at rest, integrated over the impact area, and so is that area times half its loss in a head-on collision. It's for the elements' mean masses, and leaves out electronic stopping.", "values": [{"energy_eV": 100, "area_Å²": {"r²SCAN": 4.47, "LDA": 4.39, "PBE0": 4.48, "ωB97M-V": 4.51, "Hartree–Fock": 4.65, "MP2": 4.51, "CCSD(T)": 4.53, "ZBL": 4.09, "Kr–C": 4.1, "Molière": 4.69}, "formulas'_errors_in_%_of_r²SCAN's_area": {"ZBL": -8.6, "Kr–C": -8.2, "Molière": 4.8}, "nuclear_stopping": {"Ca on Kr": {"energy_in_the_laboratory_eV": 148, "eV_Å²": {"r²SCAN": 289.0, "ZBL": 265.0}}, "Kr on Ca": {"energy_in_the_laboratory_eV": 309, "eV_Å²": {"r²SCAN": 605.0, "ZBL": 553.0}}}}, {"energy_eV": 300, "area_Å²": {"r²SCAN": 2.54, "LDA": 2.52, "PBE0": 2.54, "ωB97M-V": 2.55, "Hartree–Fock": 2.59, "MP2": 2.55, "CCSD(T)": 2.56, "ZBL": 2.38, "Kr–C": 2.41, "Molière": 2.83}, "formulas'_errors_in_%_of_r²SCAN's_area": {"ZBL": -6.4, "Kr–C": -5.3, "Molière": 11.6}, "nuclear_stopping": {"Ca on Kr": {"energy_in_the_laboratory_eV": 443, "eV_Å²": {"r²SCAN": 493.0, "ZBL": 462.0}}, "Kr on Ca": {"energy_in_the_laboratory_eV": 927, "eV_Å²": {"r²SCAN": 1030.0, "ZBL": 965.0}}}}, {"energy_eV": 1000, "area_Å²": {"r²SCAN": 1.21, "LDA": 1.21, "PBE0": 1.21, "ωB97M-V": 1.22, "Hartree–Fock": 1.22, "MP2": 1.22, "CCSD(T)": 1.22, "ZBL": 1.2, "Kr–C": 1.22, "Molière": 1.43}, "formulas'_errors_in_%_of_r²SCAN's_area": {"ZBL": -1.4, "Kr–C": 0.1, "Molière": 18.2}, "nuclear_stopping": {"Ca on Kr": {"energy_in_the_laboratory_eV": 1478, "eV_Å²": {"r²SCAN": 786.0, "ZBL": 774.0}}, "Kr on Ca": {"energy_in_the_laboratory_eV": 3091, "eV_Å²": {"r²SCAN": 1640.0, "ZBL": 1620.0}}}}, {"energy_eV": 3000, "area_Å²": {"r²SCAN": 0.587, "LDA": 0.585, "PBE0": 0.587, "ωB97M-V": 0.588, "Hartree–Fock": 0.589, "ZBL": 0.579, "Kr–C": 0.589, "Molière": 0.66}, "formulas'_errors_in_%_of_r²SCAN's_area": {"ZBL": -1.4, "Kr–C": 0.3, "Molière": 12.4}, "nuclear_stopping": {"Ca on Kr": {"energy_in_the_laboratory_eV": 4435, "eV_Å²": {"r²SCAN": 1140.0, "ZBL": 1120.0}}, "Kr on Ca": {"energy_in_the_laboratory_eV": 9273, "eV_Å²": {"r²SCAN": 2380.0, "ZBL": 2350.0}}}}]}, "electronic_states": {"about": "In r²SCAN. The screening is the energy as a share of the bare nuclei's repulsion. The spin is the excess of electrons with one spin over those with the other, or 2S. Where S² is well over S(S + 1), the determinant mixes several spin states, and its spin needn't be the true ground state's. Other methods' spins are given where their lowest configuration's differs. A dipole is positive if the second atom's end is. The next configuration's energy is over the lowest's, and is given only where one that was run lies within 1 eV. It has to differ in its numbers of σ, π, δ or φ electrons, or of doubly filled orbitals.", "values": [{"distance_Å": 0.25, "screening": 0.19, "electrons": "24 σ, 24 π, 8 δ", "spin": 0, "S²": 0.0, "highest_filled_level_eV": -4.15, "dipole_D": 2.87, "starts_tried": 6}, {"distance_Å": 0.3, "screening": 0.149, "electrons": "24 σ, 24 π, 8 δ", "spin": 0, "S²": 0.0, "highest_filled_level_eV": -3.82, "dipole_D": 2.22, "starts_tried": 8}, {"distance_Å": 0.35, "screening": 0.12, "electrons": "24 σ, 24 π, 8 δ", "spin": 0, "S²": 0.0, "highest_filled_level_eV": -3.61, "dipole_D": 1.49, "starts_tried": 8}, {"distance_Å": 0.4, "screening": 0.0984, "electrons": "24 σ, 24 π, 8 δ", "spin": 0, "S²": 0.0, "highest_filled_level_eV": -3.16, "dipole_D": 1.77, "spin_in_other_methods": {"Hartree–Fock": 2}, "next_configuration_eV": 0.55, "starts_tried": 8}, {"distance_Å": 0.45, "screening": 0.0782, "electrons": "24 σ, 24 π, 8 δ", "spin": 0, "S²": 0.0, "highest_filled_level_eV": -5.38, "dipole_D": -2.24, "starts_tried": 6}, {"distance_Å": 0.5, "screening": 0.0629, "electrons": "24 σ, 24 π, 8 δ", "spin": 0, "S²": 0.0, "highest_filled_level_eV": -5.11, "dipole_D": -2.07, "starts_tried": 6}, {"distance_Å": 0.6, "screening": 0.0433, "electrons": "24 σ, 24 π, 8 δ", "spin": 0, "S²": 0.0, "highest_filled_level_eV": -5.33, "dipole_D": -1.42, "starts_tried": 5}, {"distance_Å": 0.7, "screening": 0.0316, "electrons": "24 σ, 24 π, 8 δ", "spin": 0, "S²": 0.0, "highest_filled_level_eV": -4.26, "dipole_D": -0.99, "starts_tried": 8}, {"distance_Å": 0.8, "screening": 0.0238, "electrons": "24 σ, 24 π, 8 δ", "spin": 0, "S²": 0.0, "highest_filled_level_eV": -2.82, "dipole_D": -0.68, "starts_tried": 13}, {"distance_Å": 0.9, "screening": 0.0179, "electrons": "24 σ, 24 π, 8 δ", "spin": 0, "S²": 0.0, "highest_filled_level_eV": -1.86, "dipole_D": -0.38, "spin_in_other_methods": {"Hartree–Fock": 4}, "next_configuration_eV": 0.13, "starts_tried": 19}, {"distance_Å": 1.0, "screening": 0.0134, "electrons": "25 σ, 25 π, 6 δ", "spin": 4, "S²": 6.0, "highest_filled_level_eV": -3.02, "dipole_D": 0.65, "next_configuration_eV": 0.42, "starts_tried": 20}, {"distance_Å": 1.1, "screening": 0.0101, "electrons": "25 σ, 25 π, 6 δ", "spin": 4, "S²": 6.0, "highest_filled_level_eV": -2.75, "dipole_D": 0.67, "spin_in_other_methods": {"LDA": 2, "PBE0": 2, "ωB97M-V": 2, "MP2": 2, "CCSD(T)": 2}, "next_configuration_eV": 0.13, "starts_tried": 25}, {"distance_Å": 1.2, "screening": 0.00784, "electrons": "27 σ, 24 π, 5 δ", "spin": 2, "S²": 2.03, "highest_filled_level_eV": -3.27, "dipole_D": 0.61, "next_configuration_eV": 0.13, "starts_tried": 23}, {"distance_Å": 1.3, "screening": 0.00608, "electrons": "28 σ, 24 π, 4 δ", "spin": 0, "S²": 0.0, "highest_filled_level_eV": -3.46, "dipole_D": -0.55, "next_configuration_eV": 0.52, "starts_tried": 15}, {"distance_Å": 1.4, "screening": 0.00467, "electrons": "28 σ, 24 π, 4 δ", "spin": 0, "S²": 0.0, "highest_filled_level_eV": -3.31, "dipole_D": -0.71, "starts_tried": 12}, {"distance_Å": 1.5, "screening": 0.00358, "electrons": "28 σ, 24 π, 4 δ", "spin": 0, "S²": 0.0, "highest_filled_level_eV": -3.19, "dipole_D": -0.49, "starts_tried": 12}, {"distance_Å": 1.6, "screening": 0.00274, "electrons": "28 σ, 24 π, 4 δ", "spin": 0, "S²": 0.0, "highest_filled_level_eV": -3.14, "dipole_D": -0.08, "starts_tried": 12}, {"distance_Å": 1.8, "screening": 0.00157, "electrons": "28 σ, 24 π, 4 δ", "spin": 0, "S²": 0.0, "highest_filled_level_eV": -3.13, "dipole_D": 1.0, "starts_tried": 12}, {"distance_Å": 2.0, "screening": 0.000881, "electrons": "28 σ, 24 π, 4 δ", "spin": 0, "S²": 0.0, "highest_filled_level_eV": -3.14, "dipole_D": 2.04, "starts_tried": 12}, {"distance_Å": 2.2, "screening": 0.000495, "electrons": "28 σ, 24 π, 4 δ", "spin": 0, "S²": 0.0, "highest_filled_level_eV": -3.17, "dipole_D": 2.8, "starts_tried": 12}, {"distance_Å": 2.4, "screening": 0.000287, "electrons": "28 σ, 24 π, 4 δ", "spin": 0, "S²": 0.0, "highest_filled_level_eV": -3.21, "dipole_D": 3.23, "starts_tried": 12}, {"distance_Å": 2.6, "screening": 0.000177, "electrons": "28 σ, 24 π, 4 δ", "spin": 0, "S²": 0.0, "highest_filled_level_eV": -3.26, "dipole_D": 3.35, "starts_tried": 12}, {"distance_Å": 2.8, "screening": 0.000118, "electrons": "28 σ, 24 π, 4 δ", "spin": 0, "S²": 0.0, "highest_filled_level_eV": -3.33, "dipole_D": 3.2, "starts_tried": 12}, {"distance_Å": 3.0, "screening": 8.49e-05, "electrons": "28 σ, 24 π, 4 δ", "spin": 0, "S²": 0.0, "highest_filled_level_eV": -3.41, "dipole_D": 2.86, "starts_tried": 12}, {"distance_Å": 3.25, "screening": 5.9e-05, "electrons": "28 σ, 24 π, 4 δ", "spin": 0, "S²": 0.0, "highest_filled_level_eV": -3.51, "dipole_D": 2.32, "starts_tried": 12}, {"distance_Å": 3.5, "screening": 4.11e-05, "electrons": "28 σ, 24 π, 4 δ", "spin": 0, "S²": 0.0, "highest_filled_level_eV": -3.6, "dipole_D": 1.75, "starts_tried": 12}, {"distance_Å": 3.75, "screening": 2.73e-05, "electrons": "28 σ, 24 π, 4 δ", "spin": 0, "S²": 0.0, "highest_filled_level_eV": -3.67, "dipole_D": 1.23, "starts_tried": 12}, {"distance_Å": 4.0, "screening": 1.65e-05, "electrons": "28 σ, 24 π, 4 δ", "spin": 0, "S²": 0.0, "highest_filled_level_eV": -3.73, "dipole_D": 0.82, "starts_tried": 12}]}, "convergence_with_the_basis": [{"distance_Å": 0.4, "r²SCAN_eV": {"double_zeta": 2570.5, "triple_zeta": 2550.6, "quadruple_zeta": 2548.9}, "triple_over_quadruple_in_%": 0.1}, {"distance_Å": 0.8, "r²SCAN_eV": {"double_zeta": 313.2, "triple_zeta": 308.6, "quadruple_zeta": 307.8}, "triple_over_quadruple_in_%": 0.3}, {"distance_Å": 1.4, "r²SCAN_eV": {"double_zeta": 35.03, "triple_zeta": 34.55, "quadruple_zeta": 34.44}, "triple_over_quadruple_in_%": 0.3}, {"distance_Å": 2.2, "r²SCAN_eV": {"double_zeta": 2.422, "triple_zeta": 2.333, "quadruple_zeta": 2.317}, "triple_over_quadruple_in_%": 0.7}], "against_VASP": {"about": "How close VASP's PAW files can come. These are other runs than those above: r²SCAN without spin and with Fermi smearing of 0.3 eV, for the pair and its atoms, so that both codes treat spin and occupations alike. The values are free energies. VASP had its PBE-made files, a cubic box of 11 Å and the stated cutoff. Its error is against PySCF with all electrons, and includes those of its frozen cores, its overlapping spheres, its cutoff and its box, and that of PySCF's basis. The box's reached 3.5% in tests with Cs, at 3 eV. VASP's error is given as a percentage only where the all-electron repulsion is over 3 eV. A null is a run that didn't converge or finish, as VASP's may not where its spheres overlap far.", "values": [{"distance_Å": 0.9, "all_electrons_eV": 206.2, "VASP_eV": {"Ca_pv and Kr at 400 eV": 159.6, "Ca_sv and Kr at 400 eV": 183.6, "Ca_sv_GW and Kr_GW at 900 eV": 192.6}, "error_in_%": {"Ca_pv and Kr at 400 eV": -22.6, "Ca_sv and Kr at 400 eV": -11.0, "Ca_sv_GW and Kr_GW at 900 eV": -6.6}}, {"distance_Å": 1.0, "all_electrons_eV": 138.9, "VASP_eV": {"Ca_pv and Kr at 400 eV": 117.7, "Ca_sv and Kr at 400 eV": 130.9, "Ca_sv_GW and Kr_GW at 900 eV": 131.5}, "error_in_%": {"Ca_pv and Kr at 400 eV": -15.3, "Ca_sv and Kr at 400 eV": -5.8, "Ca_sv_GW and Kr_GW at 900 eV": -5.3}}, {"distance_Å": 1.1, "all_electrons_eV": 95.47, "VASP_eV": {"Ca_pv and Kr at 400 eV": 88.74, "Ca_sv and Kr at 400 eV": 95.36, "Ca_sv_GW and Kr_GW at 900 eV": 91.68}, "error_in_%": {"Ca_pv and Kr at 400 eV": -7.0, "Ca_sv and Kr at 400 eV": -0.1, "Ca_sv_GW and Kr_GW at 900 eV": -4.0}}, {"distance_Å": 1.2, "all_electrons_eV": 67.86, "VASP_eV": {"Ca_pv and Kr at 400 eV": 68.05, "Ca_sv and Kr at 400 eV": 70.31, "Ca_sv_GW and Kr_GW at 900 eV": 65.9}, "error_in_%": {"Ca_pv and Kr at 400 eV": 0.3, "Ca_sv and Kr at 400 eV": 3.6, "Ca_sv_GW and Kr_GW at 900 eV": -2.9}}, {"distance_Å": 1.3, "all_electrons_eV": 48.42, "VASP_eV": {"Ca_pv and Kr at 400 eV": 51.33, "Ca_sv and Kr at 400 eV": 51.39, "Ca_sv_GW and Kr_GW at 900 eV": 47.56}, "error_in_%": {"Ca_pv and Kr at 400 eV": 6.0, "Ca_sv and Kr at 400 eV": 6.1, "Ca_sv_GW and Kr_GW at 900 eV": -1.8}}, {"distance_Å": 1.4, "all_electrons_eV": 34.55, "VASP_eV": {"Ca_pv and Kr at 400 eV": 37.5, "Ca_sv and Kr at 400 eV": 36.95, "Ca_sv_GW and Kr_GW at 900 eV": 34.25}, "error_in_%": {"Ca_pv and Kr at 400 eV": 8.5, "Ca_sv and Kr at 400 eV": 7.0, "Ca_sv_GW and Kr_GW at 900 eV": -0.9}}, {"distance_Å": 1.5, "all_electrons_eV": 24.75, "VASP_eV": {"Ca_pv and Kr at 400 eV": 26.82, "Ca_sv and Kr at 400 eV": 26.32, "Ca_sv_GW and Kr_GW at 900 eV": 24.68}, "error_in_%": {"Ca_pv and Kr at 400 eV": 8.4, "Ca_sv and Kr at 400 eV": 6.3, "Ca_sv_GW and Kr_GW at 900 eV": -0.3}}, {"distance_Å": 1.6, "all_electrons_eV": 17.73, "VASP_eV": {"Ca_pv and Kr at 400 eV": 18.96, "Ca_sv and Kr at 400 eV": 18.65, "Ca_sv_GW and Kr_GW at 900 eV": 17.72}, "error_in_%": {"Ca_pv and Kr at 400 eV": 7.0, "Ca_sv and Kr at 400 eV": 5.2, "Ca_sv_GW and Kr_GW at 900 eV": -0.1}}, {"distance_Å": 1.8, "all_electrons_eV": 9.03, "VASP_eV": {"Ca_pv and Kr at 400 eV": 9.434, "Ca_sv and Kr at 400 eV": 9.332, "Ca_sv_GW and Kr_GW at 900 eV": 9.01}, "error_in_%": {"Ca_pv and Kr at 400 eV": 4.5, "Ca_sv and Kr at 400 eV": 3.4, "Ca_sv_GW and Kr_GW at 900 eV": -0.2}}, {"distance_Å": 2.0, "all_electrons_eV": 4.556, "VASP_eV": {"Ca_pv and Kr at 400 eV": 4.737, "Ca_sv and Kr at 400 eV": 4.669, "Ca_sv_GW and Kr_GW at 900 eV": 4.515}, "error_in_%": {"Ca_pv and Kr at 400 eV": 4.0, "Ca_sv and Kr at 400 eV": 2.5, "Ca_sv_GW and Kr_GW at 900 eV": -0.9}}, {"distance_Å": 2.2, "all_electrons_eV": 2.312, "VASP_eV": {"Ca_pv and Kr at 400 eV": 2.402, "Ca_sv and Kr at 400 eV": 2.349, "Ca_sv_GW and Kr_GW at 900 eV": 2.269}}]}, "notes_on_the_results": {"doubts": ["At 1.1 Å a coupled-cluster amplitude is over 0.25, so one determinant describes the pair poorly, and MP2 and CCSD(T) are less sure there."]}, "run_times": ["a free atom's levels in PySCF, in r²SCAN and then Hartree–Fock, to choose its frozen core, 2 runs (1 atoms): 3 s each on 16 vCPUs (AMD EPYC, Intel Xeon).", "all-electron runs of a free atom in PySCF: a search of its configurations in r²SCAN, and then LDA, PBE0, ωB97M-V, Hartree–Fock, MP2 and CCSD(T), 2 runs (1 atoms): 10 to 25 s each on 16 vCPUs (AMD EPYC).", "all-electron runs of the pair at each distance in PySCF: a search of its configurations in r²SCAN, and then LDA, PBE0, ωB97M-V, Hartree–Fock, MP2 and CCSD(T) (2 atoms): 1,395 s on 32 vCPUs (AMD EPYC).", "a search of the pair's configurations, in all-electron Hartree–Fock in PySCF (2 atoms): 559 s on 16 vCPUs (AMD EPYC).", "all-electron r²SCAN single points without spin in PySCF, of the pair and its atoms (2 atoms): 113 s on 16 vCPUs (AMD EPYC)."]}